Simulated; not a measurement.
{"formula": "Sr2ZnTeS5", "space_group": "Cmc2_1", "property": "refractive index and optical absorption", "method": {"name": "r²SCAN by independent particles, moved to HSE06's gap, without excitons, local fields, phonons or spin–orbit coupling", "program": "dft", "known_error": "In our tests on 54 crystals with direct gaps over 1.2 eV, it missed the refractive index measured below the gap by 3% on average, while Abbe numbers were about a quarter too high, and absorption near the edge was often only half the measured."}, "notes": ["If p, d or f levels of Te form a band edge, spin–orbit coupling mixes them, which can brighten a weak or forbidden transition, though not one that parity forbids, and can shrink the spread between polarisations.", "The onsets share the error of HSE06's gap. In our tests on 150 semiconductors to which it gave 1 to 4 eV, HSE06 missed the measured gap by 0.3 eV on average, and was up to about 1 eV too narrow in ionic ones."], "caution": "Some of these results are doubtful; see the notes after them.", "values": {"refractive_index_at_long_wavelengths": 2.88, "electronic_permittivity": 8.28, "refractive_index_at_589_nm": 3.47, "refractive_index_at_589_nm_by_polarisation": {"along a": 3.99, "along b": 3.08, "along c": 3.26}, "birefringence_at_long_wavelengths": 0.345, "birefringence_at_589_nm": 0.908, "abbe_number": null, "onset_of_direct_absorption_at_1_per_μm_eV": 1.67, "onset_above_band_gap_eV": 0.62, "onset_of_direct_absorption_at_10_per_μm_eV": 2.36, "direct_absorption_at_589_nm_per_μm": 4.8, "efficiency_of_an_ideal_solar_cell_0.5_μm_thick_by_direct_absorption_percent": 17.1}, "structure": {"cell": {"a": 3.979, "b": 17.471, "c": 12.392}, "sites": [["Sr", "4a", 0, 0.097, 0], ["Sr", "4a", 0, 0.1228, 0.3706], ["Zn", "4a", 0, 0.4418, 0.227], ["Te", "4a", 0, 0.2192, 0.6524], ["S", "4a", 0, 0.056, 0.6275], ["S", "4a", 0, 0.2717, 1.0027], ["S", "4a", 0, 0.3004, 0.2953], ["S", "4a", 0, 0.3601, 0.6782], ["S", "4a", 0, 0.499, 0.3913]], "relaxed_in": "r²SCAN", "starting_structure": "a calculated one from the Alexandria database"}, "ground_state": {"method": "r²SCAN", "program": "dft", "energy_above_hull_meV_per_atom": 52, "magnetic_order": "none"}, "notes_on_the_results": {"notes": ["Every transition is moved up by 0.45 eV, which makes the least direct gap 1.47 eV, as in HSE06. The band gap in HSE06 is 1.05 eV, and without phonons nothing is absorbed between the two.", "The transition across r²SCAN's least direct gap, at Γ, is weak: its Kane energy 2|p|²/m is 0.03 eV, as a mean over polarisations (0.00 along a, 0.09 along b and 0.00 along c). The first transition at that point whose mean Kane energy is 1 eV or more lies 0.38 eV higher.", "Some polarisation reaches 1 per μm at 1.52 eV, and at 2.09 eV all of them do, a spread of 0.57 eV. By axis, it is first reached at 1.80 eV along a, 2.09 eV along b and 1.52 eV along c.", "Up to 8 eV, the mean ε₂, smoothed by 0.1 eV, has peaks of 12 at 3.3 eV and 9.0 at 4.4 eV.", "Light of 589 nm lies above the direct gap, so the index there is the real part of a complex one, which we haven't tested and which can change fast with the wavelength. The mean index rises by 0.3491 from 656 to 486 nm, for an Abbe number of 7.1, which doesn't count, since the crystal absorbs at or near those wavelengths.", "Sunlight (AM1.5G) offers 45.6 mA/cm² above the band gap of 1.05 eV, of which a film 500 nm thick on a mirror, with no reflection at its front, absorbs 25.0 by direct transitions. With only the radiative loss of a perfect absorber with that gap, a film's efficiency would be 17.1%. With so indirect a gap a real film also absorbs with a phonon's help, as silicon does, and could be far more efficient.", "Spin–orbit coupling, which is left out, narrows the least direct gap by 0.06 eV, and may move the onsets by as much.", "The remaining notes are on the crystal's structure and ground state.", "Without spin–orbit coupling, a narrow gap in r²SCAN of a compound of Sb, Te, Hg or Tl can be too wide as well as too narrow."]}, "run_times": {"this_property": ["HSE06 single point with band energies (18 atoms, 60 k-points, bands at 7 k-points): 95 s on 32 vCPUs (AMD EPYC).", "r²SCAN single point with independent-particle optics, 2 runs (18 atoms, 80 k-points): 65 s (1 k-point for the optics, 47 empty bands) and 21 min (100 empty bands, k·p interpolation between the k-points) on 4 vCPUs (AMD EPYC).", "Together these used 2.3 vCPU-hours."]}}